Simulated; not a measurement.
{"formula": "PaF5", "space_group": "I4/m", "property": "orbital make-up of the electronic states", "method": {"name": "r²SCAN+rVV10, with Löwdin's projections of the states", "program": "our DFT code", "known_error": "In our tests on 61 crystals, our DFT code and VASP agreed within 0.05 eV on a centre and 1 point on a share nine times in ten, but another choice of orbitals often changes a share by 10 to 60% of itself, and typically moves a centre by 0.1 eV, or by 0.3 for an early metal's d and 0.7 for a metal's p."}, "notes": ["Our DFT code projects the states on free atoms' orbitals, made orthogonal by Löwdin's method, and our own script averages over energy, so counts and shares are approximate.", "A shell's centre is the mean energy of the middle 80% of its filled states, over all its element's atoms, and its marks are the means around their 10% and 90% points. Its count includes its share of the bonds, so a formally empty shell has one too.", "What a shell has below the lowest energy that is counted, as in the 2s bands of N, O and F, is left out, so its count can be short.", "Energies are from the valence-band top, and states are counted down to −12 eV. A shell may have gaps between its marks, so its centre is a mean and needn't be a level. Weight in a distant band can pull a mark far out, and the centre too.", "In reality the 5f states of Pa are much changed by spin–orbit coupling and by correlation, which are left out, so their figures are only a rough guide.", "The shares of the highest filled and the lowest empty state are means over any states that are degenerate with them. Those within 0.3 eV can differ, since a flatter band nearby can outweigh that state.", "The rest of the states lies in shells that aren't named, such as most elements' outer s, or in no orbital, as between the atoms. Most metals' empty p shells aren't projected on, so their neighbours' counts and shares take in part of that weight.", "The d shell of Pa is wide enough to take in part of the neighbours' states, so its weight in the filled states can be too high.", "The remaining notes are on the crystal's structure and ground state.", "Few compounds of Pa have been made, so a missing competing phase is likelier than usual.", "Where empty 5f levels set the gap, that in r²SCAN+rVV10 can be far narrower than a hybrid functional's, and we haven't tested it against measurement.", "With spin–orbit coupling a gap in r²SCAN+rVV10 is usually too narrow, so it needn't be nearer the real one than the gap without."], "caution": "The crystal's structure or ground state is in some doubt; see the notes after the results.", "values": {"filled_shells": {"Pa 6d": {"electrons_per_atom": 1.2, "centre_eV": -2.62, "lower_mark_eV": -3.5, "upper_mark_eV": -1.5}, "Pa 5f": {"electrons_per_atom": 1.4, "centre_eV": -1.49, "lower_mark_eV": -2.7, "upper_mark_eV": -0.3}, "F 2p": {"electrons_per_atom": 5.3, "centre_eV": -1.66, "lower_mark_eV": -3.1, "upper_mark_eV": -0.4}}, "shares_within_0.3_eV_of_the_valence_band_top_percent": {"F 2p": 86, "Pa 5f": 7, "the rest": 8}, "shares_within_0.3_eV_of_the_conduction_band_bottom_percent": {"Pa 5f": 99, "the rest": 1}, "shares_of_the_highest_filled_state_percent": {"F 2p": 87, "Pa 5f": 5, "the rest": 8}, "shares_of_the_lowest_empty_state_percent": {"Pa 5f": 99, "the rest": 1}}, "structure": {"cell": {"a": 6.327, "c": 4.507}, "sites": [["Pa", "2a", 0, 0, 0], ["F", "2b", 0, 0, 0.5], ["F", "8h", 0.1189, 0.3008, 0]], "relaxed_in": "r²SCAN+rVV10", "starting_structure": "a calculated one, made by putting other elements into a structure from the Materials Project or the Crystallography Open Database and relaxing it with the learned potential PET-OMat"}, "ground_state": {"method": "r²SCAN+rVV10", "program": "our DFT code", "energy_above_hull_meV_per_atom": 63, "magnetic_order": "none"}, "notes_on_the_results": {"notes": ["The remaining notes are on the crystal's structure and ground state.", "The crystal lies 63 meV per atom above another structure of this formula, one from our own calculations in space group I-42d."]}, "run_times": {"this_property": ["Our DFT code, r²SCAN+rVV10 single point with density of states (6 atoms, 7×7×7 k-mesh, 15×15×15 k-mesh for the density of states): 22 s on 16 vCPUs (Intel Xeon)."]}}